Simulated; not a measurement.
{"formula": "Sc2Ti2N3", "space_group": "C2/m", "property": "surface energy and work function", "of": {"face": "(2 0 -1)", "termination": "Sc, with N at 0.56 Å beneath it as cut"}, "method": {"name": "r²SCAN on a slab", "program": "dft", "known_error": "In our r²SCAN tests, work functions were 0.2 eV too low on average and up to 0.7 (37 faces of 16 crystals), and five elements' mean surface energies within 21% of measurement; compounds' are untested."}, "notes": ["The surface stress is rough: in our test on one face of a metal, it went from 0.8 to 1.9 N/m with the mesh and the thickness.", "The cut breaks 29.9 Sc–Ti (2.99 to 3.16 Å), 20.0 Sc–N (2.26 Å) and 10.0 Sc–Sc (3.19 Å) bonds per nm², for the two new faces together.", "The slab is bare and stoichiometric. A learned potential (PET-OMat) chose its cut and starting positions, from which r²SCAN relaxed it. A reconstruction may have been missed, and no other thickness was tried."], "structure": {"cell": {"a": 10.532, "b": 3.128, "c": 5.279, "beta": 105.12}, "sites": [["Sc", "4i", 0.3814, 0, 0.143], ["Ti", "4i", 0.1427, 0, 0.3505], ["N", "2a", 0, 0, 0], ["N", "4i", 0.2488, 0, 0.7427]], "relaxed_in": "r²SCAN", "starting_structure": "a calculated one from the Alexandria database", "slab": {"atoms": 28, "thickness_A": 16.7, "surface_cell": {"a": 3.13, "b": 6.6, "gamma": 76.3}}}, "values": {"surface_energy_J_per_m2": 2.42, "work_function_eV": 3.47, "tensile_surface_stress_averaged_over_directions_N_per_m": -1.7, "outer_atoms_move_out_from_slab_middle_A": {"Sc": -0.19}}, "ground_state": {"method": "r²SCAN", "program": "dft", "energy_above_hull_meV_per_atom": 41, "magnetic_order": "none"}, "run_times": {"this_property": ["The learned potential PET-OMat, first guess at the structure, which DFT may not use (7 atoms): 12 s on 4 vCPUs (Intel Xeon).", "The learned potential PET-OMat, screening and relaxations of candidate slabs, 3 runs (at most 112 atoms): from 22 s (1 face) to 2.0 min (15 faces) on 16 vCPUs, summing to 3.0 min.", "r²SCAN relaxation in a fixed cell (35 atoms, 36 k-points, cell with vacuum, 5 steps): 4 s on one H100 GPU.", "r²SCAN relaxation in a fixed cell (21 atoms, 84 k-points, cell with vacuum, 6 steps): 17 s on 16 vCPUs (AMD EPYC).", "r²SCAN single point (35 atoms, 81 k-points, cell with vacuum): 4 s on one H100 GPU.", "r²SCAN single point, 3 runs: from 38 s (7 atoms, 2,340 k-points) to 3.1 min (21 atoms, 180 k-points, cell with vacuum) on 4 vCPUs, summing to 5.2 min.", "r²SCAN relaxation in a fixed cell (28 atoms, 72 k-points, cell with vacuum, 5 steps): 5.0 min on 4 vCPUs (Intel Xeon Platinum 8259CL).", "r²SCAN single point, 2 runs: 57 s (7 atoms, 2,592 k-points) and 2.8 min (28 atoms, 162 k-points, cell with vacuum) on 4 vCPUs (Intel Xeon 6975P-C).", "Together these used 1.8 vCPU-hours and 8 s of an H100.", "These runs were for 3 cuts of its faces together."]}}